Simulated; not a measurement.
{"formula": "La2IrSi", "space_group": "P2_1/m", "property": "relaxed structure and formation energy", "method": {"name": "r²SCAN", "program": "dft", "known_error": "On alloys and other crystals with few anions or none in our tests, it missed measured formation enthalpies by 0.05 eV per atom and volumes by 1.5% on average. Its competing phases and elements may have used any of our builds. Put on one zero, their energies agreed within 0.13 meV per atom in nine of ten, but about one magnetic run in fifty ended in another state."}, "notes": ["A learned potential took the relaxation's first steps, and DFT finished it. No distortion of lower symmetry was looked for, except any that an order of spins or orbitals brings, so the crystal may be unstable against one.", "The values with spin–orbit coupling rest on a further run, with no atom moved. All the others leave it out.", "The hull is built from a list of measured and predicted phases of these elements, in the same method. Most of those were relaxed by a learned potential and then loosely by DFT, which in a few left the potential's cell as it was.", "In our tests the cohesive energies of 22 transition metals missed by 0.4 eV per atom on average, and a compound carries its elements' errors in proportion.", "The states at the Fermi level are averaged over about 0.1 eV.", "A label such as La1 counts that element's sites, in the structure's order.", "The formation energy is relative to double hcp La, fcc Ir and diamond Si."], "values": {"formation_energy_eV_per_atom": -0.832, "energy_above_hull_meV_per_atom": 61, "cohesive_energy_eV_per_atom": 5.75, "band_gap_eV": 0.0, "states_at_fermi_level_per_eV_per_atom": 0.79, "unenhanced_sommerfeld_coefficient_mJ_per_K2_per_mol_of_atoms": 1.87, "density_g_per_cm3": 8.14, "volume_Å3_per_atom": 25.42, "magnetic_order": "none", "formation_energy_with_spin_orbit_eV_per_atom": -0.825, "band_gap_with_spin_orbit_eV": 0.0, "states_at_fermi_level_with_spin_orbit_per_eV_per_atom": 0.79, "dimensions_of_bonding": 3, "is_polar": false, "nearest_neighbours_Å": {"Ir–Si": 2.44, "La–Ir": 2.87}, "neighbours": {"La1": "3 Ir (1 at 2.97 and 2 at 3.37 Å), 4 Si (1 at 3.05, 1 at 3.11 and 2 at 3.28 Å) and 6 La (2 at 3.58, 2 at 3.73 and 2 at 3.88 Å)", "La2": "4 Ir (1 at 2.87, 1 at 3.14 and 2 at 3.33 Å), 3 Si (1 at 3.04 and 2 at 3.37 Å) and 6 La (2 at 3.73, 2 at 3.81 and 2 at 3.82 Å)", "Ir": "2 Si at 2.44 Å (130° apart) and 7 La at 2.87 to 3.37 Å", "Si": "2 Ir at 2.44 Å (130° apart) and 7 La at 3.04 to 3.37 Å"}, "lowest_mixture_of_other_formulas": [{"formula": "LaIrSi", "space_group": "P2_13", "share_of_atoms": 0.45, "formation_energy_eV_per_atom": -1.099, "structure_is_from": "the Materials Project"}, {"formula": "La5IrSi2", "space_group": "Pnma", "share_of_atoms": 0.4, "formation_energy_eV_per_atom": -0.74, "structure_is_by_analogy": true}, {"formula": "La2Ir", "space_group": "Pnma", "share_of_atoms": 0.15, "formation_energy_eV_per_atom": -0.685, "structure_is_from": "Alexandria"}], "energy_above_that_mixture_meV_per_atom": 61}, "structure": {"cell": {"a": 5.577, "b": 4.424, "c": 8.366, "beta": 99.87}, "sites": [["La", "2e", 0.2152, 0.25, 0.433], ["La", "2e", 0.7283, 0.25, 0.9171], ["Ir", "2e", 0.1669, 0.25, 0.7815], ["Si", "2e", 0.6805, 0.25, 0.2735]], "relaxed_in": "r²SCAN", "before_relaxation": {"source": "a calculated one from the Alexandria database", "space_group": "P2_1/m", "cell": {"a": 5.638, "b": 4.383, "c": 8.382, "beta": 101.91}, "sites": [["La", "2e", 0.2128, 0.25, 0.4279], ["La", "2e", 0.7253, 0.25, 0.9229], ["Ir", "2e", 0.1636, 0.25, 0.7815], ["Si", "2e", 0.6722, 0.25, 0.2775]]}}, "notes_on_the_results": {"notes": ["Another structure of this formula, one from Alexandria in space group Amm2, lies 5 meV per atom above the crystal, which counts as a tie, and has nearly the same volume.", "No lower state came from starting with parallel or opposed spins."]}, "run_times": {"relaxation_and_ground_state": ["The learned potential PET-MAD, first guess at the structure, which DFT may not use (8 atoms): 10 s on 4 vCPUs (AMD EPYC).", "r²SCAN single point, 16 runs (8 atoms): from 15 s (160 k-points, light settings) to 55 s (168 k-points, spin-polarised, light settings) on 4 vCPUs (AMD EPYC), summing to 9.4 min.", "r²SCAN single point, 3 runs: from 13 s (8 atoms, 432 k-points) to 22 s (16 atoms, 80 k-points, spin-polarised, light settings) on 16 vCPUs (AMD EPYC), summing to 57 s.", "r²SCAN relaxation (8 atoms, 210 k-points, 8 steps): 18 s on 16 vCPUs (AMD EPYC).", "r²SCAN single point with band energies (8 atoms, 240 k-points, bands at 311 k-points): 15 s on 16 vCPUs (AMD EPYC).", "r²SCAN single point with density of states (8 atoms, 96 k-points, 768-point k-mesh for the density of states): 11 s on 16 vCPUs (AMD EPYC).", "r²SCAN+SOC single point with density of states (8 atoms, 96 k-points, 768-point k-mesh for the density of states): 33 s on 16 vCPUs (AMD EPYC).", "Together these used 74 vCPU-minutes."]}}